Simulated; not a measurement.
{"formula": "Ba2La2MnW2O12", "space_group": "R-3m", "property": "altermagnetism and spin splitting", "method": {"name": "r²SCAN+U (U = 1.7 eV on Mn and 3 eV on W)", "program": "dft", "known_error": "Its classing of a given order agreed with a second analysis for all 137 antiferromagnets in our tests, so it is as sure as the calculated order and structure."}, "notes": ["These values belong to the calculated collinear order, which may well not be the real one, and another order would have others.", "The values leave out spin–orbit coupling.", "The remaining notes are on the crystal's structure and ground state.", "In our tests on oxides of divalent Mn or Ni, the gap in r²SCAN with a U was mostly too narrow, by up to 1.8 eV.", "r²SCAN+U can choose the wrong magnetic order, or give one to a crystal that really has none."], "structure": {"cell": {"a": 5.72, "c": 27.397}, "sites": [["Ba", "6c", 0, 0, 0.1335], ["La", "6c", 0, 0, 0.2942], ["Mn", "3a", 0, 0, 0], ["W", "6c", 0, 0, 0.4202], ["O", "18h", 0.1517, 0.8483, 0.6277], ["O", "18h", 0.1656, 0.8344, 0.4513]], "relaxed_in": "r²SCAN+U (U = 1.7 eV on Mn and 3 eV on W)", "starting_structure": "a calculated one from the Materials Project"}, "values": {"is_altermagnet": false, "largest_spin_moment_within_a_sphere_μB": 4.1}, "ground_state": {"method": "r²SCAN+U", "program": "dft", "energy_above_hull_meV_per_atom": 41, "magnetic_order": "antiferromagnetic"}, "notes_on_the_results": {"notes": ["In the calculated order, spins are opposed in 2/3 of the Mn–Mn pairs at 5.72 Å. The real crystal's pattern can be another.", "It isn't an altermagnet, since a translation takes one spin's atoms to the other's, which makes the two spins' bands the same at every k-point. None of the orders that were searched is one."]}}